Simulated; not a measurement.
{"formula": "HgZnO2", "space_group": "R-3m", "property": "lattice thermal conductivity", "of": {"temperature_K": 600}, "method": {"name": "the phonons' Boltzmann equation with three-phonon, four-phonon and isotope scattering, and wave-like tunnelling between branches, on forces from r²SCAN", "program": "The DFT code, phono3py 4.13 and FourPhonon 1.3, with our own scripts for the force constants", "known_error": "In our tests near 300 K, some in PBEsol, crystals that were too anharmonic for this method or had imaginary modes came out at 0.3 to 4 times the measured value."}, "notes": ["The crystal is taken as perfectly ordered, and any mixing of its elements on one kind of site, as in a solid solution, would usually lower the conductivity, and greatly if their masses differ widely.", "Wavevectors q are in the reciprocal axes of the conventional cell.", "The values leave out spin–orbit coupling.", "The remaining notes are on the crystal's structure and ground state.", "The gap of an oxide of Zn, Cd, In or tetravalent Sn in r²SCAN is often half the real one."], "caution": "Some of these results are doubtful; see the notes after them.", "values": {"conductivity_W_per_m_K": null}, "structure": {"cell": {"a": 3.207, "c": 18.123}, "sites": [["Hg", "3a", 0, 0, 0], ["Zn", "3b", 0, 0, 0.5], ["O", "6c", 0, 0, 0.1095]], "relaxed_in": "r²SCAN", "starting_structure": "a calculated one from the Alexandria database"}, "ground_state": {"method": "r²SCAN", "program": "dft", "energy_above_hull_meV_per_atom": 58, "magnetic_order": "none"}, "notes_on_the_results": {"notes": ["The conductivity isn't settled, since at 600 K the calculated widths of its phonons are on average 8.9% of their frequencies, and we trust this perturbation theory only up to 8%. The fitted force constants give no imaginary phonon.", "The solution itself came to 3.70 W/(m K), as a mean over directions. That and the figures below may be far off, and count as no values. In our tests, crystals that were too anharmonic mostly came out at 0.4 to 0.9 times their measured conductivities, but CuI at 4 times. The force constants were fitted to the forces in 108 randomly displaced supercells, with Born charges found by perturbation theory with r²SCAN.", "By direction, the solution came to 2.98 W/(m K) in the plane of a and b, and 5.13 along c.", "The heat capacity is 2.93 MJ/(m³ K). In displacements as large as classical thermal motion's, the cubic forces are 27% of the harmonic ones. The strongest bonds set that figure, which says little of a loosely held atom. Over all the modes, most of which carry little heat, the phonons' widths are on average 8.9% of their frequencies. Four-phonon collisions make 17% of the scattering of those that carry the heat.", "Half of the heat is carried by phonons below 63 cm⁻¹, and nine tenths below 203, in a spectrum that reaches 733 and whose widest gap runs from 407 to 579. Half is carried by free paths of over 9.9 nm, in modes that hold 2.8% of the heat capacity. Half is carried by phonons that are faster than 2.6 km/s, and half by those that live longer than 3.9 ps. These medians follow whichever modes still carry the heat, so more scattering can raise them.", "By frequency, in steps of 50 cm⁻¹ from zero, the shares of the heat are 40, 37, 9, 3, 2, 2 and 2%, with 3% above 350. By branch, counted from the lowest at each wavevector, the first 6 carry 19, 32, 23, 6, 8 and 2%, and the other 6 together 9%.", "These are the 8 modes with the largest shares of the heat on this mesh of 3,969 wavevectors, each with its number of equivalent wavevectors, its frequency, speed and lifetime, and their joint share: branch 3 at q = (1/21, 0, 0), ×6, 22 cm⁻¹, 3.7 km/s, 19 ps, 1.6%; branch 2 at q = (2/21, 1/21, 1/3), ×12, 36 cm⁻¹, 4.2 km/s, 11 ps, 1.6%; branch 2 at q = (1/21, 2/21, 1/3), ×12, 36 cm⁻¹, 4.0 km/s, 12 ps, 1.5%; branch 3 at q = (1/21, 1/21, 1/3), ×12, 46 cm⁻¹, 4.8 km/s, 7.2 ps, 1.5%; branch 3 at q = (1/21, 0, 1/3), ×6, 42 cm⁻¹, 6.2 km/s, 6.7 ps, 1.4%; branch 3 at q = (0, 1/21, 1/3), ×6, 41 cm⁻¹, 6.3 km/s, 6.4 ps, 1.4%; branch 2 at q = (1/7, 1/21, 1/3), ×12, 39 cm⁻¹, 4.0 km/s, 6.6 ps, 0.9%; branch 2 at q = (0, 1/7, 1/3), ×6, 38 cm⁻¹, 4.3 km/s, 12 ps, 0.8%. The modes nearest Γ also stand for the longer waves that the mesh misses, so their shares, and those of the lowest frequencies, depend on the mesh. The four-phonon rates are sampled at random, so the lifetime and share of a mode that is scattered mostly that way can be far off.", "It would be 22% higher without four-phonon scattering, the same with one isotope of each element, and 4% lower by relaxation times, which treat every collision as resisting the flow. Tunnelling between modes gives 8% of it, or 0.28 W/(m K), which is left out of the shares of the heat above. Our own correction for the longest sound waves, which phono3py's mesh samples poorly, gives 4% of the conductivity. In grains of 100 nm, whose walls scatter every phonon, it is 3.24 W/(m K), or 88% as much. Of the heat in those grains, tunnelling aside, half is carried below 68 cm⁻¹ and nine tenths below 231, and the lowest three branches carry 71%. With the bulk crystal's tunnelling, the conductivity within such a grain is 2.65 W/(m K) along a, 2.65 along b and 4.42 along c. Tunnelling isn't calculated again for the mean values without four-phonon scattering, with one isotope of each element and in grains, but is held at 0.28 W/(m K).", "By the fitted force constants, the lowest optical mode at Γ is 94 cm⁻¹, moving the atoms mostly perpendicular to c, with 61% of its kinetic energy on Zn and 31% on Hg; and the lowest mode of the waves that double the cell, at q = (0, 0, 3/2), is 16 cm⁻¹, moving the atoms mostly perpendicular to c, with 68% of its kinetic energy on Zn and 32% on O. Under 40 cm⁻¹ the fit can be off by tens of cm⁻¹, and can hide a weak instability.", "At 600 K its phonons are strongly damped. Heat then also shifts their frequencies, which is left out, and can change the value by a third or more.", "Its harmonic spectrum, by frozen waves, leaves it unsettled whether any mode is imaginary. The lowest came out at 4i cm⁻¹ at q = (0, 0, 3/2)."]}, "run_times": {"this_property": ["Drawing of randomly displaced supercells: 1 s on 4 vCPUs (AMD EPYC).", "r²SCAN single point, 108 runs: from 8 s (16 atoms, 3×3×3 k-mesh) to 38 s (32 atoms, 18 k-points) on 4 vCPUs (AMD EPYC), summing to 35 min.", "r²SCAN single point, 4 runs (32 atoms): from 17 s (40 k-points) to 21 s (48 k-points) on 16 vCPUs (AMD EPYC), summing to 74 s.", "r²SCAN DFPT permittivity and Born charges with their ground state (4 atoms, 400 k-points, further k-points of its own for the field's response): 36 s on 4 vCPUs (AMD EPYC).", "phono3py and FourPhonon, phonon Boltzmann transport with three-phonon scattering and randomly sampled four-phonon processes, after a fit of force constants to given forces (4 atoms, 3,969 three-phonon q-points): 3.0 min on 16 vCPUs (AMD EPYC).", "Together these used 3.5 vCPU-hours."]}}